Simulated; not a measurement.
{"material": "amorphous Al₀.₈La₀.₂O₁.₅ on monolayer WSe₂", "family": "amorphous insulators on monolayer channels", "design": {"channel": "WSe2", "host": "Al", "guest": "La", "share": 0.2, "nitrogen": 0}, "what": "one periodic stack of amorphous Al₀.₈La₀.₂O₁.₅ and monolayer WSe₂, with two interfaces", "formula": "Al43La11W12H8O85Se24", "method": "A stack is periodic, with one perfect trigonal prismatic sheet of 12 formula units between the two faces of a film of the insulator. The film was melted and quenched alone by the learned potential PET-MAD, with every mass set to 25 u, and four hydrogens on each face, which extra anions balance (two H₂O in an oxide). Restraints kept it within 21 Å, the anions apart, and each hydrogen on an anion near its face. That potential, with D3's dispersion, laid the sheet on the film and set the stack's height. Then r²SCAN+rVV10 relaxed its atoms for up to about eight steps at Γ, and r²SCAN at one other k-point lined up the sheet and the film's middle by the potentials at their atoms. The insulator's edges are medians over 6 cells of the glass alone, which PET-MAD quenched and r²SCAN relaxed. They are from PBE0 with 1/ε∞ of exact exchange, in one snapshot of PET-MAD's zero-point and 300 K vibrations. The sheet is cut from the 2H crystal, as r²SCAN+rVV10 relaxes that. Its edges are the free sheet's in HSE06, each moved as spin–orbit coupling moves r²SCAN's. The code is our DFT code, but for the crystal, the spin–orbit shifts and the glass's ε∞, which are VASP's.", "check_against_measurements": {"summary": "This method failed its check, against 20 barriers for holes by photoemission on MoS₂ and WS₂ of one or more layers. A change of insulator was 1.31 eV off (root mean square), where 0.5 was allowed and predicting no change gives 1.28. The values were 1.0 eV off, and the worst, one each of TiO₂ and ZnO, 2.5 eV. Three changes of channel on silica were 0.95 eV off, against 0.57. Six conduction edges by internal photoemission were from 0.4 eV too low to 1.4 eV too high. These figures are from before hydrogen was tethered to the anions in the melt. The channel's gap, which the barrier for electrons subtracts, is unchecked, as are the density, the permittivity and the bonds.", "properties": {}}, "caveats": ["The barriers rest on the dipoles of the film's faces, which the potential and the assumed amount of hydrogen set, and the standard errors leave that out. The potential feels no long-range field, and nothing keeps a film unpolarised. So a stack's barriers are for the film's middle, between faces whose own can differ by 2 eV. An insulator that is grown on a sheet may meet it quite differently, and its screening of the sheet's gap isn't included.", "A stack has a gap if r²SCAN gives it over 0.3 eV at its one k-point. The others are averaged in, and the mean is unsound if they are the majority.", "By our own rule, a cell is partly crystallised if its cations' strongest Bragg peak is over half a perfect crystal's. Glassy ones have 0.15 to 0.4 of it, and some lie between.", "The hybrid's gaps of these glasses can miss those of real films by about 2 eV either way. Silica's is 9.9 eV against a measured 8.9 (Afanas'ev and Stesmans, 2000).", "The quick quench leaves defects in some films, such as molecules of water, or silicon with under four anions."], "this_stack": {"electron_barrier_ev": 1.155, "hole_barrier_ev": 3.807, "r2scan_gap_at_one_k_point_ev": 2.281}, "mean_of_all_stacks": {"electron_barrier_ev": 1.882, "hole_barrier_ev": 3.079, "percent_with_a_gap": 100.0}, "partly_crystallised": false, "strongest_bragg_peak_of_the_cations": 0.181, "closest_pair_across_without_hydrogen": {"atoms": "Se–O", "angstrom": 3.12}, "hydrogens_on_no_anion": 0, "oxygens_with_two_or_more_hydrogens": 0, "quench_ps": 14.4, "structure_from_learned_potential": {"lattice_angstrom": [[11.424, 0.0, 0.0], [-5.712, 9.894, 0.0], [0.0, 0.0, 27.002]], "sites_fractional": [["W", 0.1714, 0.6637, 0.058], ["Se", 0.8413, 0.3324, 0.9974], ["Se", 0.8395, 0.3331, 0.1207], ["W", 0.3398, 0.0004, 0.058], ["Se", 0.0057, 0.6657, 0.9968], ["Se", 0.0067, 0.6653, 0.1203], ["W", 0.1756, 0.1655, 0.0601], ["Se", 0.8403, 0.8333, 0.9974], ["Se", 0.8394, 0.8306, 0.1209], ["W", 0.3398, 0.4989, 0.059], ["Se", 0.0077, 0.1657, 0.0004], ["Se", 0.0079, 0.1659, 0.1212], ["W", 0.5077, 0.8315, 0.0579], ["Se", 0.1727, 0.4972, 0.997], ["Se", 0.174, 0.5005, 0.1208], ["W", 0.5067, 0.3324, 0.0587], ["Se", 0.1724, 0.9996, 0.9972], ["Se", 0.1739, 0.9975, 0.1209], ["W", 0.6733, 0.6657, 0.0584], ["Se", 0.3393, 0.3314, 0.9976], ["Se", 0.3416, 0.3335, 0.1211], ["W", 0.8395, 0.9973, 0.0599], ["Se", 0.5063, 0.6643, 0.9968], ["Se", 0.507, 0.6661, 0.1202], ["W", 0.6738, 0.1664, 0.0588], ["Se", 0.34, 0.8321, 0.9966], ["Se", 0.3396, 0.8319, 0.1173], ["W", 0.84, 0.499, 0.0586], ["Se", 0.5078, 0.1666, 0.9969], ["Se", 0.5059, 0.1652, 0.1201], ["W", 0.0064, 0.8321, 0.059], ["Se", 0.6732, 0.4989, 0.9967], ["Se", 0.6734, 0.4995, 0.1202], ["W", 0.0072, 0.3341, 0.0598], ["Se", 0.6757, 1.0, 0.9973], ["Se", 0.6719, 0.9983, 0.1202], ["Al", 0.5047, 0.3855, 0.5443], ["Al", 0.7991, 0.2191, 0.6227], ["Al", 0.0188, 0.9376, 0.3849], ["O", 0.3173, 0.834, 0.5463], ["Al", 0.2468, 0.8946, 0.2755], ["Al", 0.2764, 0.6663, 0.5615], ["Al", 0.7467, 0.6391, 0.3847], ["La", 0.5297, 0.2573, 0.3377], ["O", 0.9246, 0.194, 0.7985], ["O", 0.4598, 0.4428, 0.4883], ["O", 0.9354, 0.7584, 0.7555], ["O", 0.3394, 0.848, 0.2316], ["Al", 0.8458, 0.3426, 0.4276], ["Al", 0.9747, 0.1075, 0.5979], ["La", 0.4723, 0.2467, 0.6987], ["O", 0.2038, 0.2004, 0.478], ["O", 0.8661, 0.0355, 0.5471], ["O", 0.394, 0.407, 0.7488], ["O", 0.3138, 0.0675, 0.2853], ["Al", 0.1965, 0.866, 0.5205], ["O", 0.1312, 0.9417, 0.5649], ["Al", 0.5932, 0.8044, 0.4209], ["O", 0.6707, 0.034, 0.7466], ["O", 0.8098, 0.74, 0.3132], ["O", 0.2484, 0.192, 0.662], ["O", 0.4288, 0.0029, 0.4046], ["O", 0.1892, 0.7307, 0.7215], ["O", 0.4042, 0.1908, 0.7929], ["O", 0.4976, 0.3965, 0.8466], ["O", 0.984, 0.9948, 0.6391], ["O", 0.423, 0.751, 0.4073], ["Al", 0.0362, 0.7278, 0.7144], ["Al", 0.599, 0.0718, 0.4248], ["O", 0.6063, 0.7609, 0.4839], ["O", 0.6823, 0.9549, 0.8417], ["Al", 0.1353, 0.0324, 0.6902], ["O", 0.968, 0.2391, 0.6286], ["O", 0.9052, 0.9339, 0.2399], ["O", 0.5979, 0.0579, 0.4886], ["La", 0.6227, 0.9185, 0.5533], ["Al", 0.7051, 0.8058, 0.8424], ["O", 0.6831, 0.1433, 0.5753], ["O", 0.2028, 0.2952, 0.8271], ["O", 0.0591, 0.0023, 0.3239], ["O", 0.3717, 0.2205, 0.5654], ["Al", 0.6984, 0.6063, 0.6112], ["Al", 0.0074, 0.915, 0.7883], ["O", 0.1351, 0.1904, 0.5681], ["O", 0.3527, 0.6364, 0.7697], ["O", 0.933, 0.2555, 0.41], ["O", 0.6751, 0.6995, 0.8932], ["O", 0.865, 0.1089, 0.3159], ["Al", 0.3503, 0.7758, 0.7477], ["Al", 0.0311, 0.7069, 0.4252], ["O", 0.727, 0.0327, 0.6484], ["O", 0.0832, 0.8554, 0.6654], ["O", 0.6853, 0.9854, 0.4045], ["O", 0.1309, 0.2042, 0.2588], ["O", 0.0761, 0.8046, 0.2674], ["La", 0.8973, 0.1269, 0.7155], ["Al", 0.5969, 0.3137, 0.8161], ["O", 0.7334, 0.4754, 0.8502], ["O", 0.1617, 0.9484, 0.4095], ["O", 0.9437, 0.5196, 0.4293], ["Al", 0.2267, 0.1135, 0.53], ["O", 0.6161, 0.6654, 0.6496], ["O", 0.8695, 0.7066, 0.597], ["La", 0.3066, 0.8855, 0.6432], ["O", 0.1565, 0.944, 0.8142], ["O", 0.738, 0.5971, 0.4539], ["O", 0.9277, 0.7549, 0.3925], ["O", 0.9863, 0.1521, 0.8872], ["O", 0.879, 0.9207, 0.8245], ["O", 0.6477, 0.6638, 0.8023], ["O", 0.3289, 0.8379, 0.319], ["O", 0.6392, 0.3911, 0.7558], ["O", 0.5885, 0.9906, 0.2818], ["Al", 0.0005, 0.8635, 0.6107], ["Al", 0.8672, 0.067, 0.8422], ["O", 0.2765, 0.0223, 0.7187], ["La", 0.8548, 0.5339, 0.5211], ["O", 0.1824, 0.723, 0.4045], ["O", 0.4478, 0.8406, 0.6925], ["Al", 0.9622, 0.8562, 0.2803], ["O", 0.1267, 0.3809, 0.7398], ["Al", 0.3186, 0.0592, 0.4308], ["Al", 0.3624, 0.3203, 0.8049], ["Al", 0.635, 0.5601, 0.8563], ["O", 0.2936, 0.027, 0.4943], ["Al", 0.3084, 0.4938, 0.7343], ["O", 0.6656, 0.4602, 0.6477], ["O", 0.0362, 0.0332, 0.7396], ["Al", 0.3408, 0.833, 0.382], ["O", 0.6249, 0.336, 0.5268], ["Al", 0.2831, 0.2738, 0.6059], ["O", 0.0748, 0.4713, 0.8361], ["O", 0.0564, 0.7369, 0.4908], ["Al", 0.2207, 0.1517, 0.295], ["O", 0.8373, 0.3122, 0.493], ["Al", 0.5926, 0.003, 0.6885], ["La", 0.0814, 0.4815, 0.6636], ["O", 0.51, 0.0866, 0.6646], ["O", 0.1782, 0.6548, 0.6135], ["La", 0.4485, 0.531, 0.3348], ["La", 0.9932, 0.1819, 0.4844], ["Al", 0.6731, 0.2147, 0.5205], ["Al", 0.3448, 0.3286, 0.4434], ["Al", 0.45, 0.8319, 0.2772], ["O", 0.4158, 0.4387, 0.598], ["O", 0.7331, 0.2732, 0.289], ["La", 0.2019, 0.546, 0.4372], ["O", 0.4039, 0.2292, 0.4158], ["Al", 0.858, 0.0917, 0.38], ["O", 0.6353, 0.483, 0.3541], ["O", 0.4585, 0.6882, 0.2842], ["Al", 0.5952, 0.0291, 0.8043], ["Al", 0.6138, 0.6084, 0.487], ["Al", 0.307, 0.0109, 0.7834], ["O", 0.3136, 0.5265, 0.6704], ["O", 0.3594, 0.3022, 0.3185], ["O", 0.869, 0.4106, 0.6008], ["O", 0.6232, 0.1802, 0.8279], ["O", 0.3006, 0.4285, 0.408], ["O", 0.6842, 0.2379, 0.4031], ["O", 0.4368, 0.7019, 0.5848], ["O", 0.9445, 0.0256, 0.4136], ["La", 0.704, 0.6034, 0.7312], ["Al", 0.7434, 0.126, 0.2788], ["Al", 0.8022, 0.4335, 0.6565], ["Al", 0.0793, 0.3459, 0.803], ["O", 0.6443, 0.5664, 0.5496], ["O", 0.1984, 0.5396, 0.5178], ["O", 0.8544, 0.1521, 0.2273], ["O", 0.7953, 0.2876, 0.6823], ["Al", 0.4468, 0.5927, 0.628], ["O", 0.411, 0.9281, 0.7876], ["O", 0.6343, 0.7039, 0.387], ["O", 0.9213, 0.5697, 0.691], ["Al", 0.961, 0.0951, 0.2608], ["H", 0.8101, 0.3601, 0.282], ["H", 0.8185, 0.1111, 0.1956], ["H", 0.3437, 0.8532, 0.1959], ["H", 0.7407, 0.7544, 0.2988], ["H", 0.156, 0.558, 0.8349], ["H", 0.9861, 0.1233, 0.9207], ["H", 0.1551, 0.2399, 0.8562], ["H", 0.8278, 0.5029, 0.8519]]}, "structure_after_r2scan": {"lattice_angstrom": [[11.424, 0.0, 0.0], [-5.712, 9.894, 0.0], [0.0, 0.0, 27.002]], "sites_fractional": [["W", 0.1813, 0.595, 0.0598], ["Se", 0.8496, 0.2636, 0.9981], ["Se", 0.8493, 0.2658, 0.1212], ["W", 0.3494, 0.9305, 0.0604], ["Se", 0.0161, 0.5981, 0.998], ["Se", 0.0156, 0.596, 0.1219], ["W", 0.1841, 0.0965, 0.0615], ["Se", 0.8498, 0.7637, 0.9988], ["Se", 0.8493, 0.7626, 0.1231], ["W", 0.349, 0.43, 0.0608], ["Se", 0.0168, 0.0948, 0.0007], ["Se", 0.0162, 0.0971, 0.1229], ["W", 0.517, 0.7629, 0.0602], ["Se", 0.1827, 0.429, 0.9982], ["Se", 0.182, 0.4299, 0.1226], ["W", 0.5162, 0.2636, 0.0603], ["Se", 0.1828, 0.9306, 0.9989], ["Se", 0.1831, 0.9294, 0.1231], ["W", 0.6829, 0.5971, 0.0604], ["Se", 0.3487, 0.2631, 0.999], ["Se", 0.3507, 0.2642, 0.1229], ["W", 0.8488, 0.9286, 0.0613], ["Se", 0.5153, 0.5957, 0.9986], ["Se", 0.5164, 0.5967, 0.1225], ["W", 0.6827, 0.0969, 0.06], ["Se", 0.3497, 0.7632, 0.9985], ["Se", 0.3483, 0.761, 0.1208], ["W", 0.849, 0.431, 0.0595], ["Se", 0.5159, 0.0968, 0.9983], ["Se", 0.5166, 0.0972, 0.1222], ["W", 0.0161, 0.7638, 0.0608], ["Se", 0.6817, 0.4307, 0.998], ["Se", 0.6832, 0.4304, 0.122], ["W", 0.0163, 0.2641, 0.0605], ["Se", 0.6839, 0.9298, 0.9986], ["Se", 0.6823, 0.9303, 0.1225], ["Al", 0.5023, 0.4042, 0.5445], ["Al", 0.7946, 0.235, 0.6228], ["Al", 0.0198, 0.953, 0.3835], ["O", 0.3187, 0.8532, 0.5461], ["Al", 0.2509, 0.9151, 0.2727], ["Al", 0.2754, 0.6847, 0.5608], ["Al", 0.7475, 0.6551, 0.3834], ["La", 0.5289, 0.2736, 0.3359], ["O", 0.9217, 0.2142, 0.8], ["O", 0.4594, 0.4601, 0.4878], ["O", 0.9311, 0.7777, 0.7546], ["O", 0.3577, 0.8856, 0.2287], ["Al", 0.8453, 0.359, 0.4274], ["Al", 0.9711, 0.1247, 0.5978], ["La", 0.4663, 0.2644, 0.6986], ["O", 0.2055, 0.219, 0.4776], ["O", 0.8617, 0.0515, 0.5472], ["O", 0.3896, 0.4253, 0.7488], ["O", 0.3162, 0.0869, 0.2845], ["Al", 0.1971, 0.884, 0.5198], ["O", 0.131, 0.959, 0.5645], ["Al", 0.5937, 0.8214, 0.419], ["O", 0.6669, 0.0517, 0.7472], ["O", 0.8133, 0.7479, 0.3123], ["O", 0.2437, 0.2104, 0.6613], ["O", 0.4287, 0.02, 0.4031], ["O", 0.1856, 0.7499, 0.721], ["O", 0.4002, 0.2098, 0.7925], ["O", 0.4967, 0.4165, 0.8459], ["O", 0.9818, 0.0121, 0.6386], ["O", 0.4239, 0.7688, 0.4045], ["Al", 0.0323, 0.7465, 0.714], ["Al", 0.5988, 0.089, 0.4232], ["O", 0.6047, 0.7777, 0.4822], ["O", 0.6785, 0.9744, 0.8423], ["Al", 0.1304, 0.0509, 0.6896], ["O", 0.9657, 0.257, 0.6285], ["O", 0.8971, 0.9404, 0.2402], ["O", 0.5941, 0.0768, 0.4873], ["La", 0.6165, 0.9353, 0.5513], ["Al", 0.7022, 0.8258, 0.8432], ["O", 0.6792, 0.1593, 0.5749], ["O", 0.2002, 0.3163, 0.8279], ["O", 0.0584, 0.0144, 0.3222], ["O", 0.3691, 0.2393, 0.5656], ["Al", 0.6959, 0.6241, 0.611], ["Al", 0.0019, 0.9335, 0.7882], ["O", 0.131, 0.2057, 0.5674], ["O", 0.3467, 0.6533, 0.7695], ["O", 0.9337, 0.2721, 0.4107], ["O", 0.6728, 0.7186, 0.8934], ["O", 0.8668, 0.1271, 0.3158], ["Al", 0.346, 0.7935, 0.7476], ["Al", 0.0303, 0.7216, 0.4254], ["O", 0.7244, 0.0525, 0.6493], ["O", 0.0807, 0.8739, 0.6651], ["O", 0.687, 0.0029, 0.4048], ["O", 0.1245, 0.2117, 0.2562], ["O", 0.081, 0.8234, 0.2628], ["La", 0.8945, 0.1496, 0.7166], ["Al", 0.595, 0.334, 0.8158], ["O", 0.7328, 0.4965, 0.8484], ["O", 0.1638, 0.9688, 0.4086], ["O", 0.9447, 0.536, 0.4292], ["Al", 0.2268, 0.1307, 0.5297], ["O", 0.6129, 0.6817, 0.6499], ["O", 0.8672, 0.7239, 0.597], ["La", 0.3033, 0.9024, 0.643], ["O", 0.1515, 0.9617, 0.8134], ["O", 0.7368, 0.6132, 0.453], ["O", 0.9287, 0.7711, 0.3926], ["O", 0.9779, 0.171, 0.8907], ["O", 0.8761, 0.9415, 0.8253], ["O", 0.6465, 0.685, 0.8023], ["O", 0.3225, 0.8511, 0.3175], ["O", 0.6345, 0.4083, 0.7549], ["O", 0.5864, 0.009, 0.2903], ["Al", 0.9989, 0.8812, 0.61], ["Al", 0.8638, 0.0874, 0.844], ["O", 0.2719, 0.042, 0.7185], ["La", 0.8524, 0.5499, 0.5207], ["O", 0.183, 0.7413, 0.4049], ["O", 0.4445, 0.8573, 0.6925], ["Al", 0.9634, 0.8679, 0.2787], ["O", 0.1212, 0.3986, 0.7404], ["Al", 0.3204, 0.0777, 0.4301], ["Al", 0.3595, 0.3395, 0.8051], ["Al", 0.6342, 0.5802, 0.8563], ["O", 0.2944, 0.0452, 0.4938], ["Al", 0.3031, 0.511, 0.7341], ["O", 0.6616, 0.4772, 0.6473], ["O", 0.0302, 0.0508, 0.739], ["Al", 0.3394, 0.8502, 0.3805], ["O", 0.6215, 0.3535, 0.5276], ["Al", 0.2786, 0.2928, 0.6051], ["O", 0.0681, 0.489, 0.8373], ["O", 0.0558, 0.7544, 0.4908], ["Al", 0.2197, 0.1679, 0.293], ["O", 0.8319, 0.3299, 0.4927], ["Al", 0.5888, 0.02, 0.689], ["La", 0.0757, 0.4992, 0.6632], ["O", 0.5062, 0.1035, 0.665], ["O", 0.1746, 0.6716, 0.6122], ["La", 0.4499, 0.5499, 0.3327], ["La", 0.9923, 0.1925, 0.4834], ["Al", 0.6686, 0.2317, 0.5204], ["Al", 0.3464, 0.3465, 0.4424], ["Al", 0.4507, 0.852, 0.2775], ["O", 0.4125, 0.4577, 0.5976], ["O", 0.7317, 0.289, 0.2857], ["La", 0.2018, 0.5619, 0.4358], ["O", 0.4063, 0.2476, 0.4152], ["Al", 0.8586, 0.1091, 0.3797], ["O", 0.633, 0.4986, 0.3533], ["O", 0.4562, 0.7062, 0.2819], ["Al", 0.5914, 0.0475, 0.8049], ["Al", 0.6127, 0.6252, 0.486], ["Al", 0.3027, 0.0297, 0.7832], ["O", 0.3091, 0.5437, 0.6701], ["O", 0.3567, 0.3196, 0.3168], ["O", 0.8637, 0.4261, 0.6006], ["O", 0.6194, 0.1994, 0.8275], ["O", 0.3025, 0.4462, 0.4069], ["O", 0.6857, 0.2544, 0.4012], ["O", 0.4356, 0.7216, 0.5851], ["O", 0.9453, 0.0411, 0.412], ["La", 0.6988, 0.621, 0.731], ["Al", 0.7413, 0.1403, 0.2794], ["Al", 0.7983, 0.4509, 0.6563], ["Al", 0.0761, 0.3661, 0.804], ["O", 0.6421, 0.585, 0.5493], ["O", 0.2001, 0.5592, 0.5166], ["O", 0.8404, 0.1481, 0.2265], ["O", 0.796, 0.3077, 0.6826], ["Al", 0.4439, 0.611, 0.6282], ["O", 0.407, 0.9469, 0.7871], ["O", 0.6375, 0.7231, 0.3851], ["O", 0.9191, 0.5886, 0.6901], ["Al", 0.9547, 0.1024, 0.2604], ["H", 0.8043, 0.3735, 0.2738], ["H", 0.8004, 0.094, 0.1973], ["H", 0.3245, 0.8327, 0.1988], ["H", 0.7445, 0.761, 0.2966], ["H", 0.1484, 0.5759, 0.8392], ["H", 0.9821, 0.1319, 0.9218], ["H", 0.1566, 0.2647, 0.8582], ["H", 0.8265, 0.5223, 0.852]]}, "definitions": "The barrier for holes is the channel's valence edge less the insulator's, and that for electrons is the insulator's conduction edge less the channel's. By our own rule, the glass's valence edge passes over one filled level for every 20 anions, which in oxides usually puts it 0.2 to 0.7 eV under the highest, and with nitrogen can put it further. Its conduction edge passes over up to as many empty levels that are spread over fewer than ten atoms.", "run_times": ["r²SCAN and HSE06 on the channel in our DFT code, 2 runs (3 to 12 atoms): 24 to 45 s each on 16 vCPUs (AMD EPYC, Intel Xeon).", "melt, quench and vibrations of the glass with PET-MAD, 6 runs (115 atoms): 1,783 to 2,730 s each on 4 vCPUs (AMD EPYC).", "r²SCAN relaxation of the glass in our DFT code, 6 runs (115 atoms): 101 to 402 s each on 16 vCPUs (AMD EPYC, Intel Xeon).", "levels of the glass in our DFT code, once with HSE06 and twice with dielectric-dependent PBE0, 6 runs (115 atoms): 206 to 384 s each on 16 vCPUs (AMD EPYC, Intel Xeon).", "melt and quench of the film with PET-MAD, 16 runs (147 atoms): 1,744 to 4,597 s each on 4 vCPUs (AMD EPYC).", "relaxation of the sheet on the film with PET-MAD and D3, 16 runs (183 atoms): 332 to 1,284 s each on 4 vCPUs (AMD EPYC, Intel Xeon).", "r²SCAN+rVV10 relaxation of the stack in our DFT code, 16 runs (183 atoms): 75 to 188 s each on 16 vCPUs (AMD EPYC, Intel Xeon)."]}